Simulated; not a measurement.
{"formula": "CuBi", "space_group": "Pmma", "property": "one free layer's structure and bands, and the energy to peel it off the crystal", "method": {"name": "r²SCAN+rVV10", "program": "dft", "known_error": "In our tests its exfoliation energies lay within the wide scatter of measurements for three crystals and 35% under the one measurement for a fourth, and of gapless layers only graphene has been compared, whose work function it put 0.3 eV too low."}, "notes": ["The layer's values leave out spin–orbit coupling.", "The layer was relaxed with about 14 Å of vacuum between its images, keeping its symmetry, and wasn't tested for distortions or unstable vibrations. Its cell is converged to about 0.3% by its stress, with any steps made between relaxations in fixed cells.", "The space group and the ground state are the bulk crystal's, as are the sizes of the errors in the later notes, though their warnings about the method hold for the layer too.", "The remaining notes are on the crystal's structure and ground state.", "The measured crystal that matches it was made under high pressure, and may be only metastable at normal pressure."], "caution": "Some of these results are doubtful; see the notes after them.", "structure": {"free_layer": {"layer_group_in_its_standard_setting": "pmma", "cell": {"a": 4.224, "b": 5.107, "gamma": 90.0}, "columns": ["element", "x", "y", "height_Å"], "atoms": [["Cu", 0.5, 0.25, -0.616], ["Cu", 0.0, 0.0, 0.0], ["Cu", 0.0, 0.5, 0.0], ["Cu", 0.5, 0.75, 0.616], ["Bi", 0.0, 0.25, -2.47], ["Bi", 0.5, 0.75, -2.046], ["Bi", 0.5, 0.25, 2.046], ["Bi", 0.0, 0.75, 2.47]], "relaxed_in": "r²SCAN+rVV10"}, "bulk_crystal": {"cell": {"a": 5.12, "b": 4.217, "c": 8.024}, "sites": [["Cu", "2a", 0, 0, 0], ["Cu", "2f", 0.25, 0.5, 0.0784], ["Bi", "2e", 0.25, 0, 0.3115], ["Bi", "2f", 0.25, 0.5, 0.7459]], "relaxed_in": "r²SCAN+rVV10", "starting_structure": "a measured one from the Crystallography Open Database"}}, "values": {"exfoliation_energy_meV_per_Å2": 29.8, "exfoliation_energy_meV_per_atom": 80, "layer_band_gap_eV": 0.0, "layer_states_at_fermi_level_per_eV_per_atom": 0.28, "layer_work_function_eV": 3.91, "layer_magnetic_order": "none", "layer_thickness_between_outermost_nuclei_Å": 4.94, "layer_strain_when_freed_percent": {"least": -0.3, "greatest": 0.2}, "layer_spacing_in_the_crystal_Å": 8.02, "shortest_contact_between_layers_Å": 3.96}, "ground_state": {"method": "r²SCAN+rVV10", "program": "dft", "energy_above_hull_meV_per_atom": 78, "magnetic_order": "none"}, "notes_on_the_results": {"notes": ["The shortest contact between the crystal's layers is Bi–Bi, which may be partly a chemical bond, unlike those in the van der Waals crystals of our tests.", "The remaining notes are on the crystal's structure and ground state.", "Learned potentials relaxed some other structures of this formula and put them higher, and DFT didn't calculate them, so one may still be lower."]}, "run_times": {"this_property": ["r²SCAN+rVV10 single point, 7 runs (8 atoms): from 11 s to 36 s (both of those: 1,287 k-points) on 16 vCPUs (AMD EPYC), summing to 2.3 min.", "r²SCAN+rVV10 single point, 2 runs (8 atoms, 143 k-points, cell with vacuum): 22 to 29 s each on 4 vCPUs.", "r²SCAN+rVV10 relaxation in a fixed cell, 4 runs (8 atoms, 143 k-points, cell with vacuum): from 13 s to 16 s (both of those: 4 steps) on 16 vCPUs (AMD EPYC), summing to 55 s.", "r²SCAN+rVV10 single point with band energies (8 atoms, 143 k-points, bands at 138 k-points, cell with vacuum): 18 s on 16 vCPUs (AMD EPYC).", "Together these used 59 vCPU-minutes."]}}